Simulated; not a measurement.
{"material": "amorphous Al₀.₅In₀.₅O₁.₀₉N₀.₂₇ on GaN", "family": "amorphous insulators on GaN and silicon carbide", "design": {"channel": "GaN", "host": "In", "guest": "Al", "share": 0.5, "nitrogen": 0.2}, "what": "one periodic stack of amorphous Al₀.₅In₀.₅O₁.₀₉N₀.₂₇ and GaN(0001), with two interfaces", "formula": "Al27Ga120In27H18N136O66", "method": "Quenched from the melt with the learned potential PET-MAD, and partly relaxed in r²SCAN with the channel's inner planes held. The barriers use this stack's line-up, HSE06 edges for the channel, and dielectric-dependent PBE0 edges for the vibrating glass. The channel is two mirrored halves, whose backs are capped with hydrogen and face each other across a gap.", "check_against_measurements": {"summary": "Barriers for holes were compared with 18 photoemission values from three groups, mostly of simple oxides on GaN. A change of insulator within one group's values was 0.63 eV off, against 1.03 eV for predicting no change, but among the metal oxides alone it was hardly better than predicting no change. Barriers for electrons failed the same check (1.6 eV off, no better than no change), and oxynitrides, the interface's own dipole and the other properties are unchecked.", "properties": {"barrier for holes": {"bar": "missed, with an error in a change of 0.63 eV, where 0.5 was allowed and predicting no change gives 1.03", "least_change_taken_as_resolved": "0.65 eV"}}, "failed": {"barrier for electrons": "an error in a change of 1.63 eV, against a bar of 0.50 and 1.60 for predicting no change"}}, "known_limit": "Against 12 measured cases on GaN and SiC, ten of this method's conduction edges were within about 0.8 eV, as often high as low. MgO's was about 3 eV too low, and that of an oxide of Al and Ti 1.5 eV too high. So a change in the barrier for electrons between insulators was no better than predicting none.", "caveats": ["By our own rule, a cell is partly crystallised if its cations' strongest Bragg peak is over half a perfect crystal's. Glassy ones have 0.15 to 0.4 of it, and some lie between.", "The hybrid's gaps of these glasses can miss those of real films by about 2 eV either way. Silica's is 9.9 eV against a measured 8.9 (Afanas'ev and Stesmans, 2000), and MgO's barriers on GaN are 2.3 eV for holes and 0.1 for electrons, against a measured 1.2 and 2.8 (Supardan and colleagues, 2019)."], "against_photoemission": "This very pair wasn't compared. In the check's Al₂O₃ on GaN, the insulator's conduction edge over the channel's valence edge is 0.13 eV above the median of 3 series of measurements (whose values span 0.8 eV), and the barrier for holes is within 0.1 eV of the median of 2 series of measurements (whose values span 0.8 eV). In the check's Al₀.₆₄Ti₀.₃₆O₁.₆₈ on GaN, the insulator's conduction edge over the channel's valence edge is 1.55 eV above one group's measured value, and the barrier for holes is 0.66 eV above one group's measured value. Nitrogen moves the valence edge, and this design may miss by another amount.", "quench_ps": 14.1, "partly_crystallised": false, "strongest_bragg_peak_of_the_cations": 0.402, "barriers_ev": {"electrons": -0.72, "holes": 0.634}, "r2scan_gap_at_one_k_point_ev": 1.263, "largest_force_left_ev_angstrom": 0.054, "structure_from_learned_potential": {"lattice_angstrom": [[9.567, 5.524, 0.0], [-9.567, 5.524, 0.0], [0.0, 0.0, 47.18]], "sites_fractional": [["Ga", 0.9989, 0.4986, 0.5945], ["Ga", 0.1683, 0.8352, 0.5939], ["Ga", 0.0007, 0.0013, 0.5966], ["Ga", 0.1641, 0.3307, 0.5931], ["Ga", 0.3339, 0.6652, 0.594], ["Ga", 0.3322, 0.1699, 0.5964], ["Ga", 0.5003, 0.5011, 0.5928], ["Ga", 0.6637, 0.8291, 0.5939], ["Ga", 0.4995, 0.0001, 0.5916], ["Ga", 0.6633, 0.3304, 0.5963], ["Ga", 0.8322, 0.6654, 0.5941], ["Ga", 0.8284, 0.1652, 0.5943], ["N", 0.1672, 0.6674, 0.5815], ["N", 0.3305, 0.0022, 0.5805], ["N", 0.165, 0.1644, 0.5809], ["N", 0.3325, 0.4993, 0.5801], ["N", 0.4988, 0.8305, 0.5805], ["N", 0.4988, 0.3333, 0.5814], ["N", 0.6673, 0.6655, 0.5801], ["N", 0.8321, 0.9982, 0.5816], ["N", 0.6657, 0.1684, 0.58], ["N", 0.8312, 0.4981, 0.5815], ["N", 0.9998, 0.8331, 0.582], ["N", 0.9971, 0.3316, 0.5812], ["Ga", 0.1668, 0.6668, 0.5398], ["Ga", 0.3325, 0.0009, 0.5395], ["Ga", 0.1667, 0.1658, 0.5399], ["Ga", 0.3333, 0.4999, 0.5392], ["Ga", 0.5, 0.8326, 0.5393], ["Ga", 0.4998, 0.3325, 0.54], ["Ga", 0.6669, 0.6665, 0.5392], ["Ga", 0.8338, 1.0, 0.5402], ["Ga", 0.6672, 0.1678, 0.5393], ["Ga", 0.8325, 0.4992, 0.54], ["Ga", 0.0, 0.8338, 0.5401], ["Ga", 0.9995, 0.333, 0.5397], ["N", 0.0, 0.5, 0.5261], ["N", 0.1667, 0.8333, 0.5261], ["N", 0.0, 0.0, 0.5261], ["N", 0.1667, 0.3333, 0.5261], ["N", 0.3333, 0.6667, 0.5261], ["N", 0.3333, 0.1667, 0.5261], ["N", 0.5, 0.5, 0.5261], ["N", 0.6667, 0.8333, 0.5261], ["N", 0.5, 0.0, 0.5261], ["N", 0.6667, 0.3333, 0.5261], ["N", 0.8333, 0.6667, 0.5261], ["N", 0.8333, 0.1667, 0.5261], ["Ga", 0.0, 0.5, 0.4846], ["Ga", 0.1667, 0.8333, 0.4846], ["Ga", 0.0, 0.0, 0.4846], ["Ga", 0.1667, 0.3333, 0.4846], ["Ga", 0.3333, 0.6667, 0.4846], ["Ga", 0.3333, 0.1667, 0.4846], ["Ga", 0.5, 0.5, 0.4846], ["Ga", 0.6667, 0.8333, 0.4846], ["Ga", 0.5, 0.0, 0.4846], ["Ga", 0.6667, 0.3333, 0.4846], ["Ga", 0.8333, 0.6667, 0.4846], ["Ga", 0.8333, 0.1667, 0.4846], ["N", 0.1667, 0.6667, 0.471], ["N", 0.3333, 1.0, 0.471], ["N", 0.1667, 0.1667, 0.471], ["N", 0.3333, 0.5, 0.471], ["N", 0.5, 0.8333, 0.471], ["N", 0.5, 0.3333, 0.471], ["N", 0.6667, 0.6667, 0.471], ["N", 0.8333, 1.0, 0.471], ["N", 0.6667, 0.1667, 0.471], ["N", 0.8333, 0.5, 0.471], ["N", 0.0, 0.8333, 0.471], ["N", 1.0, 0.3333, 0.471], ["Ga", 0.1667, 0.6667, 0.4295], ["Ga", 0.3333, 1.0, 0.4295], ["Ga", 0.1667, 0.1667, 0.4295], ["Ga", 0.3333, 0.5, 0.4295], ["Ga", 0.5, 0.8333, 0.4295], ["Ga", 0.5, 0.3333, 0.4295], ["Ga", 0.6667, 0.6667, 0.4295], ["Ga", 0.8333, 1.0, 0.4295], ["Ga", 0.6667, 0.1667, 0.4295], ["Ga", 0.8333, 0.5, 0.4295], ["Ga", 0.0, 0.8333, 0.4295], ["Ga", 1.0, 0.3333, 0.4295], ["N", 0.0, 0.5, 0.416], ["N", 0.1667, 0.8333, 0.416], ["N", 0.0, 0.0, 0.416], ["N", 0.1667, 0.3333, 0.416], ["N", 0.3333, 0.6667, 0.416], ["N", 0.3333, 0.1667, 0.416], ["N", 0.5, 0.5, 0.416], ["N", 0.6667, 0.8333, 0.416], ["N", 0.5, 0.0, 0.416], ["N", 0.6667, 0.3333, 0.416], ["N", 0.8333, 0.6667, 0.416], ["N", 0.8333, 0.1667, 0.416], ["Ga", 0.0, 0.5, 0.3745], ["Ga", 0.1667, 0.8333, 0.3745], ["Ga", 0.0, 0.0, 0.3745], ["Ga", 0.1667, 0.3333, 0.3745], ["Ga", 0.3333, 0.6667, 0.3745], ["Ga", 0.3333, 0.1667, 0.3745], ["Ga", 0.5, 0.5, 0.3745], ["Ga", 0.6667, 0.8333, 0.3745], ["Ga", 0.5, 0.0, 0.3745], ["Ga", 0.6667, 0.3333, 0.3745], ["Ga", 0.8333, 0.6667, 0.3745], ["Ga", 0.8333, 0.1667, 0.3745], ["N", 0.1667, 0.6667, 0.3609], ["N", 0.3333, 1.0, 0.3609], ["N", 0.1667, 0.1667, 0.3609], ["N", 0.3333, 0.5, 0.3609], ["N", 0.5, 0.8333, 0.3609], ["N", 0.5, 0.3333, 0.3609], ["N", 0.6667, 0.6667, 0.3609], ["N", 0.8333, 1.0, 0.3609], ["N", 0.6667, 0.1667, 0.3609], ["N", 0.8333, 0.5, 0.3609], ["N", 0.0, 0.8333, 0.3609], ["N", 1.0, 0.3333, 0.3609], ["H", 0.3333, 1.0, 0.3393], ["H", 0.1667, 0.1667, 0.3393], ["H", 0.3333, 0.5, 0.3393], ["H", 0.5, 0.8333, 0.3393], ["H", 0.6667, 0.6667, 0.3393], ["H", 0.6667, 0.1667, 0.3393], ["H", 0.8333, 0.5, 0.3393], ["H", 0.0, 0.8333, 0.3393], ["H", 1.0, 0.3333, 0.3393], ["Ga", 0.0003, 0.4975, 0.9959], ["Ga", 0.1661, 0.8295, 0.0003], ["Ga", 0.0043, 0.0025, 0.0004], ["Ga", 0.1648, 0.3325, 0.9987], ["Ga", 0.3307, 0.6626, 0.0018], ["Ga", 0.3377, 0.165, 0.9999], ["Ga", 0.4986, 0.4966, 0.9973], ["Ga", 0.6672, 0.8298, 0.0006], ["Ga", 0.4985, 0.9959, 0.0014], ["Ga", 0.6716, 0.3297, 0.9995], ["Ga", 0.8296, 0.66, 0.0], ["Ga", 0.8369, 0.1667, 0.0003], ["N", 0.1629, 0.6615, 0.0138], ["N", 0.3315, 0.9975, 0.0139], ["N", 0.1709, 0.1679, 0.0134], ["N", 0.3339, 0.4961, 0.0133], ["N", 0.5, 0.8288, 0.0142], ["N", 0.505, 0.3337, 0.0126], ["N", 0.6632, 0.661, 0.0133], ["N", 0.8342, 0.9984, 0.0136], ["N", 0.6679, 0.1626, 0.0136], ["N", 0.8368, 0.4977, 0.0131], ["N", 0.9983, 0.8313, 0.0127], ["N", 0.0005, 0.3344, 0.0133], ["Ga", 0.1652, 0.665, 0.0548], ["Ga", 0.3328, 0.9999, 0.0551], ["Ga", 0.1675, 0.1674, 0.0547], ["Ga", 0.3337, 0.4989, 0.0546], ["Ga", 0.5001, 0.8325, 0.0553], ["Ga", 0.5012, 0.3342, 0.0543], ["Ga", 0.6657, 0.6653, 0.0547], ["Ga", 0.8335, 0.0, 0.055], ["Ga", 0.6672, 0.1666, 0.055], ["Ga", 0.8348, 0.4997, 0.0544], ["Ga", 0.9997, 0.833, 0.0546], ["Ga", 0.0007, 0.3346, 0.0545], ["N", 0.0, 0.5, 0.0686], ["N", 0.1667, 0.8333, 0.0686], ["N", 0.0, 0.0, 0.0686], ["N", 0.1667, 0.3333, 0.0686], ["N", 0.3333, 0.6667, 0.0686], ["N", 0.3333, 0.1667, 0.0686], ["N", 0.5, 0.5, 0.0686], ["N", 0.6667, 0.8333, 0.0686], ["N", 0.5, 0.0, 0.0686], ["N", 0.6667, 0.3333, 0.0686], ["N", 0.8333, 0.6667, 0.0686], ["N", 0.8333, 0.1667, 0.0686], ["Ga", 0.0, 0.5, 0.1101], ["Ga", 0.1667, 0.8333, 0.1101], ["Ga", 0.0, 0.0, 0.1101], ["Ga", 0.1667, 0.3333, 0.1101], ["Ga", 0.3333, 0.6667, 0.1101], ["Ga", 0.3333, 0.1667, 0.1101], ["Ga", 0.5, 0.5, 0.1101], ["Ga", 0.6667, 0.8333, 0.1101], ["Ga", 0.5, 0.0, 0.1101], ["Ga", 0.6667, 0.3333, 0.1101], ["Ga", 0.8333, 0.6667, 0.1101], ["Ga", 0.8333, 0.1667, 0.1101], ["N", 0.1667, 0.6667, 0.1237], ["N", 0.3333, 1.0, 0.1237], ["N", 0.1667, 0.1667, 0.1237], ["N", 0.3333, 0.5, 0.1237], ["N", 0.5, 0.8333, 0.1237], ["N", 0.5, 0.3333, 0.1237], ["N", 0.6667, 0.6667, 0.1237], ["N", 0.8333, 1.0, 0.1237], ["N", 0.6667, 0.1667, 0.1237], ["N", 0.8333, 0.5, 0.1237], ["N", 0.0, 0.8333, 0.1237], ["N", 1.0, 0.3333, 0.1237], ["Ga", 0.1667, 0.6667, 0.1651], ["Ga", 0.3333, 1.0, 0.1651], ["Ga", 0.1667, 0.1667, 0.1651], ["Ga", 0.3333, 0.5, 0.1651], ["Ga", 0.5, 0.8333, 0.1651], ["Ga", 0.5, 0.3333, 0.1651], ["Ga", 0.6667, 0.6667, 0.1651], ["Ga", 0.8333, 1.0, 0.1651], ["Ga", 0.6667, 0.1667, 0.1651], ["Ga", 0.8333, 0.5, 0.1651], ["Ga", 0.0, 0.8333, 0.1651], ["Ga", 1.0, 0.3333, 0.1651], ["N", 0.0, 0.5, 0.1787], ["N", 0.1667, 0.8333, 0.1787], ["N", 0.0, 0.0, 0.1787], ["N", 0.1667, 0.3333, 0.1787], ["N", 0.3333, 0.6667, 0.1787], ["N", 0.3333, 0.1667, 0.1787], ["N", 0.5, 0.5, 0.1787], ["N", 0.6667, 0.8333, 0.1787], ["N", 0.5, 0.0, 0.1787], ["N", 0.6667, 0.3333, 0.1787], ["N", 0.8333, 0.6667, 0.1787], ["N", 0.8333, 0.1667, 0.1787], ["Ga", 0.0, 0.5, 0.2202], ["Ga", 0.1667, 0.8333, 0.2202], ["Ga", 0.0, 0.0, 0.2202], ["Ga", 0.1667, 0.3333, 0.2202], ["Ga", 0.3333, 0.6667, 0.2202], ["Ga", 0.3333, 0.1667, 0.2202], ["Ga", 0.5, 0.5, 0.2202], ["Ga", 0.6667, 0.8333, 0.2202], ["Ga", 0.5, 0.0, 0.2202], ["Ga", 0.6667, 0.3333, 0.2202], ["Ga", 0.8333, 0.6667, 0.2202], ["Ga", 0.8333, 0.1667, 0.2202], ["N", 0.1667, 0.6667, 0.2338], ["N", 0.3333, 1.0, 0.2338], ["N", 0.1667, 0.1667, 0.2338], ["N", 0.3333, 0.5, 0.2338], ["N", 0.5, 0.8333, 0.2338], ["N", 0.5, 0.3333, 0.2338], ["N", 0.6667, 0.6667, 0.2338], ["N", 0.8333, 1.0, 0.2338], ["N", 0.6667, 0.1667, 0.2338], ["N", 0.8333, 0.5, 0.2338], ["N", 0.0, 0.8333, 0.2338], ["N", 1.0, 0.3333, 0.2338], ["H", 0.3333, 1.0, 0.2554], ["H", 0.1667, 0.1667, 0.2554], ["H", 0.3333, 0.5, 0.2554], ["H", 0.5, 0.8333, 0.2554], ["H", 0.6667, 0.6667, 0.2554], ["H", 0.6667, 0.1667, 0.2554], ["H", 0.8333, 0.5, 0.2554], ["H", 0.0, 0.8333, 0.2554], ["H", 1.0, 0.3333, 0.2554], ["O", 0.8433, 0.0616, 0.8574], ["O", 0.2305, 0.0464, 0.7427], ["N", 0.1779, 0.6845, 0.7554], ["O", 0.6403, 0.5372, 0.6784], ["Al", 0.6317, 0.3853, 0.8267], ["O", 0.1876, 0.8469, 0.6356], ["In", 0.4862, 0.5098, 0.7125], ["N", 0.0046, 0.4977, 0.954], ["O", 0.6921, 0.2548, 0.7479], ["O", 0.3222, 0.6358, 0.6335], ["Al", 0.8155, 0.4006, 0.769], ["In", 0.0789, 0.7961, 0.8364], ["N", 0.372, 0.6554, 0.8609], ["N", 0.6598, 0.3258, 0.6364], ["Al", 0.0487, 0.6801, 0.9381], ["In", 0.2717, 0.9002, 0.7726], ["Al", 0.1848, 0.2195, 0.8854], ["O", 0.2692, 0.2056, 0.915], ["Al", 0.837, 0.3471, 0.9377], ["O", 0.8209, 0.6653, 0.6343], ["O", 0.8175, 0.6483, 0.9608], ["O", 0.8543, 0.1762, 0.9602], ["Al", 0.6352, 0.534, 0.7758], ["O", 0.8057, 0.0742, 0.7492], ["N", 0.773, 0.1976, 0.91], ["Al", 0.3453, 0.0058, 0.6469], ["O", 0.9368, 0.91, 0.7353], ["Al", 0.1757, 0.5112, 0.9411], ["O", 0.1174, 0.0947, 0.8569], ["O", 0.1539, 0.9871, 0.6871], ["In", 0.6586, 0.0059, 0.9368], ["O", 0.7649, 0.3752, 0.8465], ["Al", 0.7236, 0.7274, 0.8243], ["O", 0.467, 0.4683, 0.7881], ["N", 0.4472, 0.958, 0.7416], ["O", 0.3422, 0.9696, 0.9163], ["O", 0.9551, 0.6351, 0.8645], ["In", 0.396, 0.0822, 0.7168], ["O", 0.0896, 0.1742, 0.7057], ["O", 0.1738, 0.8145, 0.9615], ["N", 0.0018, 0.0036, 0.637], ["Al", 0.309, 0.3172, 0.9459], ["In", 0.4112, 0.7379, 0.8204], ["O", 0.8833, 0.82, 0.8427], ["O", 0.805, 0.1494, 0.6332], ["In", 0.6571, 0.2419, 0.8818], ["O", 0.6259, 0.4972, 0.7397], ["O", 0.6605, 0.8046, 0.6329], ["O", 0.4844, 0.9784, 0.9632], ["O", 0.9687, 0.3917, 0.7768], ["Al", 0.1174, 0.5631, 0.7862], ["In", 0.4995, 0.5473, 0.8707], ["Al", 0.9523, 0.001, 0.8419], ["O", 0.0432, 0.2141, 0.9047], ["O", 0.7109, 0.4368, 0.7918], ["O", 0.8556, 0.5044, 0.7379], ["O", 0.8342, 0.9857, 0.9174], ["In", 0.1701, 0.174, 0.6598], ["In", 0.6081, 0.0489, 0.7716], ["O", 0.993, 0.6551, 0.6803], ["O", 0.5004, 0.5219, 0.633], ["O", 0.0048, 0.5137, 0.6334], ["O", 0.0515, 0.4264, 0.8624], ["In", 0.4982, 0.3388, 0.6596], ["Al", 0.6796, 0.385, 0.7212], ["Al", 0.9534, 0.4906, 0.8477], ["Al", 0.0017, 0.1649, 0.9439], ["Al", 0.2216, 0.4846, 0.8737], ["O", 0.6731, 0.826, 0.9611], ["O", 0.6773, 0.6073, 0.8981], ["O", 0.5782, 0.0491, 0.8551], ["Al", 0.1006, 0.0299, 0.7195], ["O", 0.1911, 0.6869, 0.9181], ["N", 0.4861, 0.8305, 0.9184], ["N", 0.4416, 0.9294, 0.8031], ["O", 0.9284, 0.0169, 0.8053], ["O", 0.967, 0.7555, 0.9161], ["Al", 0.6941, 0.0136, 0.8348], ["N", 0.3186, 0.4121, 0.6816], ["O", 0.5032, 0.2914, 0.7052], ["O", 0.6393, 0.8305, 0.8268], ["N", 0.1328, 0.9172, 0.7999], ["O", 0.4397, 0.0314, 0.6782], ["N", 0.4792, 0.4818, 0.955], ["Al", 0.4331, 0.0347, 0.834], ["Al", 0.1809, 0.3598, 0.7101], ["Al", 0.3045, 0.4348, 0.7775], ["O", 0.7432, 0.0479, 0.6895], ["O", 0.354, 0.1891, 0.9607], ["O", 0.2852, 0.899, 0.853], ["Al", 0.3378, 0.8411, 0.9421], ["O", 0.0374, 0.3897, 0.711], ["In", 0.9524, 0.1948, 0.787], ["O", 0.188, 0.3407, 0.6317], ["In", 0.1752, 0.6662, 0.6558], ["N", 0.1579, 0.3305, 0.9581], ["O", 0.7524, 0.1311, 0.8053], ["In", 0.7495, 0.8924, 0.719], ["O", 0.6328, 0.5493, 0.8367], ["O", 0.3158, 0.6559, 0.9622], ["O", 0.4832, 0.9956, 0.6296], ["O", 0.0414, 0.5925, 0.8163], ["O", 0.793, 0.8148, 0.6794], ["O", 0.7509, 0.709, 0.7874], ["N", 0.3344, 0.1622, 0.6371], ["In", 0.0519, 0.5911, 0.7194], ["In", 0.8309, 0.4866, 0.6575], ["In", 0.353, 0.8152, 0.8853], ["N", 0.4664, 0.2165, 0.8294], ["In", 0.6432, 0.4581, 0.9365], ["O", 0.8136, 0.4655, 0.9112], ["Al", 0.8693, 0.122, 0.8931], ["O", 0.6972, 0.3281, 0.9606], ["O", 0.2673, 0.4932, 0.9111], ["O", 0.2748, 0.5636, 0.7936], ["Al", 0.3316, 0.49, 0.6467], ["In", 0.2888, 0.2406, 0.8267], ["O", 0.2918, 0.4386, 0.7399], ["N", 0.2977, 0.37, 0.8623], ["In", 0.9924, 0.8336, 0.6621], ["O", 0.0057, 0.0201, 0.9609], ["Al", 0.8489, 0.6221, 0.8932], ["Al", 0.3775, 0.1337, 0.9256], ["In", 0.487, 0.6627, 0.9371], ["In", 0.8573, 0.8352, 0.9399], ["In", 0.839, 0.2236, 0.7173], ["Al", 0.6762, 0.6715, 0.6527], ["O", 0.1737, 0.2748, 0.7924], ["O", 0.245, 0.663, 0.6953], ["O", 0.5475, 0.7236, 0.7236], ["O", 0.5284, 0.2708, 0.9092], ["In", 0.9569, 0.879, 0.7784], ["In", 0.8171, 0.9888, 0.653], ["In", 0.6439, 0.1445, 0.6587], ["In", 0.3721, 0.747, 0.7308], ["O", 0.756, 0.3277, 0.692]]}, "structure_after_r2scan": {"lattice_angstrom": [[9.567, 5.524, 0.0], [-9.567, 5.524, 0.0], [0.0, 0.0, 47.18]], "sites_fractional": [["Ga", 0.9997, 0.5004, 0.5948], ["Ga", 0.1693, 0.8371, 0.5942], ["Ga", 0.001, 0.0031, 0.5968], ["Ga", 0.1649, 0.3325, 0.5934], ["Ga", 0.3343, 0.6668, 0.5942], ["Ga", 0.3327, 0.1718, 0.5965], ["Ga", 0.501, 0.503, 0.593], ["Ga", 0.664, 0.8304, 0.5941], ["Ga", 0.5004, 0.0015, 0.5919], ["Ga", 0.664, 0.3322, 0.5966], ["Ga", 0.833, 0.6671, 0.5943], ["Ga", 0.8289, 0.167, 0.5944], ["N", 0.1679, 0.6693, 0.5816], ["N", 0.3314, 0.0039, 0.5807], ["N", 0.1656, 0.1662, 0.581], ["N", 0.3332, 0.501, 0.5803], ["N", 0.4993, 0.832, 0.5807], ["N", 0.4995, 0.3351, 0.5815], ["N", 0.6681, 0.6671, 0.5803], ["N", 0.8323, 0.9998, 0.5817], ["N", 0.6662, 0.1699, 0.5802], ["N", 0.8322, 0.5, 0.5817], ["N", 0.0008, 0.8349, 0.5822], ["N", 0.998, 0.3335, 0.5814], ["Ga", 0.1669, 0.6671, 0.5398], ["Ga", 0.3327, 0.0011, 0.5396], ["Ga", 0.1668, 0.1661, 0.5399], ["Ga", 0.3333, 0.5001, 0.5392], ["Ga", 0.5, 0.8329, 0.5394], ["Ga", 0.4999, 0.3328, 0.5401], ["Ga", 0.6671, 0.6668, 0.5392], ["Ga", 0.8337, 0.0002, 0.5402], ["Ga", 0.6672, 0.168, 0.5394], ["Ga", 0.8326, 0.4995, 0.5401], ["Ga", 0.0001, 0.834, 0.5402], ["Ga", 0.9995, 0.3332, 0.5398], ["N", 0.0, 0.5, 0.5261], ["N", 0.1667, 0.8333, 0.5261], ["N", 0.0, 0.0, 0.5261], ["N", 0.1667, 0.3333, 0.5261], ["N", 0.3333, 0.6667, 0.5261], ["N", 0.3333, 0.1667, 0.5261], ["N", 0.5, 0.5, 0.5261], ["N", 0.6667, 0.8333, 0.5261], ["N", 0.5, 0.0, 0.5261], ["N", 0.6667, 0.3333, 0.5261], ["N", 0.8333, 0.6667, 0.5261], ["N", 0.8333, 0.1667, 0.5261], ["Ga", 0.0, 0.5, 0.4846], ["Ga", 0.1667, 0.8333, 0.4846], ["Ga", 0.0, 0.0, 0.4846], ["Ga", 0.1667, 0.3333, 0.4846], ["Ga", 0.3333, 0.6667, 0.4846], ["Ga", 0.3333, 0.1667, 0.4846], ["Ga", 0.5, 0.5, 0.4846], ["Ga", 0.6667, 0.8333, 0.4846], ["Ga", 0.5, 0.0, 0.4846], ["Ga", 0.6667, 0.3333, 0.4846], ["Ga", 0.8333, 0.6667, 0.4846], ["Ga", 0.8333, 0.1667, 0.4846], ["N", 0.1667, 0.6667, 0.471], ["N", 0.3333, 1.0, 0.471], ["N", 0.1667, 0.1667, 0.471], ["N", 0.3333, 0.5, 0.471], ["N", 0.5, 0.8333, 0.471], ["N", 0.5, 0.3333, 0.471], ["N", 0.6667, 0.6667, 0.471], ["N", 0.8333, 1.0, 0.471], ["N", 0.6667, 0.1667, 0.471], ["N", 0.8333, 0.5, 0.471], ["N", 0.0, 0.8333, 0.471], ["N", 1.0, 0.3333, 0.471], ["Ga", 0.1667, 0.6667, 0.4295], ["Ga", 0.3333, 1.0, 0.4295], ["Ga", 0.1667, 0.1667, 0.4295], ["Ga", 0.3333, 0.5, 0.4295], ["Ga", 0.5, 0.8333, 0.4295], ["Ga", 0.5, 0.3333, 0.4295], ["Ga", 0.6667, 0.6667, 0.4295], ["Ga", 0.8333, 1.0, 0.4295], ["Ga", 0.6667, 0.1667, 0.4295], ["Ga", 0.8333, 0.5, 0.4295], ["Ga", 0.0, 0.8333, 0.4295], ["Ga", 1.0, 0.3333, 0.4295], ["N", 0.0, 0.5, 0.416], ["N", 0.1667, 0.8333, 0.416], ["N", 0.0, 0.0, 0.416], ["N", 0.1667, 0.3333, 0.416], ["N", 0.3333, 0.6667, 0.416], ["N", 0.3333, 0.1667, 0.416], ["N", 0.5, 0.5, 0.416], ["N", 0.6667, 0.8333, 0.416], ["N", 0.5, 0.0, 0.416], ["N", 0.6667, 0.3333, 0.416], ["N", 0.8333, 0.6667, 0.416], ["N", 0.8333, 0.1667, 0.416], ["Ga", 0.0, 0.5, 0.3745], ["Ga", 0.1667, 0.8333, 0.3745], ["Ga", 0.0, 0.0, 0.3745], ["Ga", 0.1667, 0.3333, 0.3745], ["Ga", 0.3333, 0.6667, 0.3745], ["Ga", 0.3333, 0.1667, 0.3745], ["Ga", 0.5, 0.5, 0.3745], ["Ga", 0.6667, 0.8333, 0.3745], ["Ga", 0.5, 0.0, 0.3745], ["Ga", 0.6667, 0.3333, 0.3745], ["Ga", 0.8333, 0.6667, 0.3745], ["Ga", 0.8333, 0.1667, 0.3745], ["N", 0.1667, 0.6667, 0.3609], ["N", 0.3333, 1.0, 0.3609], ["N", 0.1667, 0.1667, 0.3609], ["N", 0.3333, 0.5, 0.3609], ["N", 0.5, 0.8333, 0.3609], ["N", 0.5, 0.3333, 0.3609], ["N", 0.6667, 0.6667, 0.3609], ["N", 0.8333, 1.0, 0.3609], ["N", 0.6667, 0.1667, 0.3609], ["N", 0.8333, 0.5, 0.3609], ["N", 0.0, 0.8333, 0.3609], ["N", 1.0, 0.3333, 0.3609], ["H", 0.3333, 1.0, 0.3393], ["H", 0.1667, 0.1667, 0.3393], ["H", 0.3333, 0.5, 0.3393], ["H", 0.5, 0.8333, 0.3393], ["H", 0.6667, 0.6667, 0.3393], ["H", 0.6667, 0.1667, 0.3393], ["H", 0.8333, 0.5, 0.3393], ["H", 0.0, 0.8333, 0.3393], ["H", 1.0, 0.3333, 0.3393], ["Ga", 0.9997, 0.4984, 0.9965], ["Ga", 0.1654, 0.8308, 0.0009], ["Ga", 0.0031, 0.0035, 0.0001], ["Ga", 0.1661, 0.3356, 0.9995], ["Ga", 0.3304, 0.6643, 0.0021], ["Ga", 0.3373, 0.1664, 0.0001], ["Ga", 0.4995, 0.4988, 0.9978], ["Ga", 0.667, 0.8316, 0.0009], ["Ga", 0.4981, 0.9973, 0.0017], ["Ga", 0.6715, 0.3311, 0.9998], ["Ga", 0.8307, 0.6625, 0.0], ["Ga", 0.8365, 0.1675, 0.0006], ["N", 0.1627, 0.6629, 0.0141], ["N", 0.3313, 0.9991, 0.0141], ["N", 0.1702, 0.1686, 0.0133], ["N", 0.3352, 0.4987, 0.0137], ["N", 0.4998, 0.8303, 0.0144], ["N", 0.505, 0.335, 0.0127], ["N", 0.6643, 0.663, 0.0134], ["N", 0.8343, 0.9997, 0.0138], ["N", 0.6678, 0.1639, 0.0137], ["N", 0.8363, 0.4994, 0.0133], ["N", 0.9982, 0.8336, 0.0128], ["N", 0.0003, 0.3353, 0.0136], ["Ga", 0.1651, 0.6652, 0.055], ["Ga", 0.3328, 0.0001, 0.0552], ["Ga", 0.1672, 0.1673, 0.0547], ["Ga", 0.3339, 0.4994, 0.0548], ["Ga", 0.5001, 0.8328, 0.0554], ["Ga", 0.5012, 0.3344, 0.0544], ["Ga", 0.6658, 0.6654, 0.0547], ["Ga", 0.8335, 0.0002, 0.055], ["Ga", 0.6672, 0.1667, 0.055], ["Ga", 0.8347, 0.5, 0.0545], ["Ga", 0.9995, 0.8334, 0.0546], ["Ga", 0.0005, 0.3347, 0.0547], ["N", 0.0, 0.5, 0.0686], ["N", 0.1667, 0.8333, 0.0686], ["N", 0.0, 0.0, 0.0686], ["N", 0.1667, 0.3333, 0.0686], ["N", 0.3333, 0.6667, 0.0686], ["N", 0.3333, 0.1667, 0.0686], ["N", 0.5, 0.5, 0.0686], ["N", 0.6667, 0.8333, 0.0686], ["N", 0.5, 0.0, 0.0686], ["N", 0.6667, 0.3333, 0.0686], ["N", 0.8333, 0.6667, 0.0686], ["N", 0.8333, 0.1667, 0.0686], ["Ga", 0.0, 0.5, 0.1101], ["Ga", 0.1667, 0.8333, 0.1101], ["Ga", 0.0, 0.0, 0.1101], ["Ga", 0.1667, 0.3333, 0.1101], ["Ga", 0.3333, 0.6667, 0.1101], ["Ga", 0.3333, 0.1667, 0.1101], ["Ga", 0.5, 0.5, 0.1101], ["Ga", 0.6667, 0.8333, 0.1101], ["Ga", 0.5, 0.0, 0.1101], ["Ga", 0.6667, 0.3333, 0.1101], ["Ga", 0.8333, 0.6667, 0.1101], ["Ga", 0.8333, 0.1667, 0.1101], ["N", 0.1667, 0.6667, 0.1237], ["N", 0.3333, 1.0, 0.1237], ["N", 0.1667, 0.1667, 0.1237], ["N", 0.3333, 0.5, 0.1237], ["N", 0.5, 0.8333, 0.1237], ["N", 0.5, 0.3333, 0.1237], ["N", 0.6667, 0.6667, 0.1237], ["N", 0.8333, 1.0, 0.1237], ["N", 0.6667, 0.1667, 0.1237], ["N", 0.8333, 0.5, 0.1237], ["N", 0.0, 0.8333, 0.1237], ["N", 1.0, 0.3333, 0.1237], ["Ga", 0.1667, 0.6667, 0.1651], ["Ga", 0.3333, 1.0, 0.1651], ["Ga", 0.1667, 0.1667, 0.1651], ["Ga", 0.3333, 0.5, 0.1651], ["Ga", 0.5, 0.8333, 0.1651], ["Ga", 0.5, 0.3333, 0.1651], ["Ga", 0.6667, 0.6667, 0.1651], ["Ga", 0.8333, 1.0, 0.1651], ["Ga", 0.6667, 0.1667, 0.1651], ["Ga", 0.8333, 0.5, 0.1651], ["Ga", 0.0, 0.8333, 0.1651], ["Ga", 1.0, 0.3333, 0.1651], ["N", 0.0, 0.5, 0.1787], ["N", 0.1667, 0.8333, 0.1787], ["N", 0.0, 0.0, 0.1787], ["N", 0.1667, 0.3333, 0.1787], ["N", 0.3333, 0.6667, 0.1787], ["N", 0.3333, 0.1667, 0.1787], ["N", 0.5, 0.5, 0.1787], ["N", 0.6667, 0.8333, 0.1787], ["N", 0.5, 0.0, 0.1787], ["N", 0.6667, 0.3333, 0.1787], ["N", 0.8333, 0.6667, 0.1787], ["N", 0.8333, 0.1667, 0.1787], ["Ga", 0.0, 0.5, 0.2202], ["Ga", 0.1667, 0.8333, 0.2202], ["Ga", 0.0, 0.0, 0.2202], ["Ga", 0.1667, 0.3333, 0.2202], ["Ga", 0.3333, 0.6667, 0.2202], ["Ga", 0.3333, 0.1667, 0.2202], ["Ga", 0.5, 0.5, 0.2202], ["Ga", 0.6667, 0.8333, 0.2202], ["Ga", 0.5, 0.0, 0.2202], ["Ga", 0.6667, 0.3333, 0.2202], ["Ga", 0.8333, 0.6667, 0.2202], ["Ga", 0.8333, 0.1667, 0.2202], ["N", 0.1667, 0.6667, 0.2338], ["N", 0.3333, 1.0, 0.2338], ["N", 0.1667, 0.1667, 0.2338], ["N", 0.3333, 0.5, 0.2338], ["N", 0.5, 0.8333, 0.2338], ["N", 0.5, 0.3333, 0.2338], ["N", 0.6667, 0.6667, 0.2338], ["N", 0.8333, 1.0, 0.2338], ["N", 0.6667, 0.1667, 0.2338], ["N", 0.8333, 0.5, 0.2338], ["N", 0.0, 0.8333, 0.2338], ["N", 1.0, 0.3333, 0.2338], ["H", 0.3333, 1.0, 0.2554], ["H", 0.1667, 0.1667, 0.2554], ["H", 0.3333, 0.5, 0.2554], ["H", 0.5, 0.8333, 0.2554], ["H", 0.6667, 0.6667, 0.2554], ["H", 0.6667, 0.1667, 0.2554], ["H", 0.8333, 0.5, 0.2554], ["H", 0.0, 0.8333, 0.2554], ["H", 1.0, 0.3333, 0.2554], ["O", 0.8455, 0.0711, 0.8567], ["O", 0.2306, 0.0557, 0.7432], ["N", 0.1774, 0.6921, 0.7559], ["O", 0.6421, 0.5429, 0.6788], ["Al", 0.6307, 0.3916, 0.8274], ["O", 0.1897, 0.8517, 0.6359], ["In", 0.4879, 0.518, 0.7128], ["N", 0.0017, 0.4988, 0.9548], ["O", 0.6893, 0.2618, 0.7486], ["O", 0.3228, 0.6393, 0.6338], ["Al", 0.8139, 0.4071, 0.7695], ["In", 0.0773, 0.8026, 0.8371], ["N", 0.3705, 0.659, 0.8611], ["N", 0.6609, 0.3301, 0.6368], ["Al", 0.0399, 0.6808, 0.939], ["In", 0.27, 0.9067, 0.7734], ["Al", 0.1807, 0.22, 0.8861], ["O", 0.2732, 0.2144, 0.9151], ["Al", 0.8359, 0.3478, 0.9381], ["O", 0.8218, 0.6691, 0.6345], ["O", 0.8242, 0.6554, 0.9608], ["O", 0.8547, 0.1768, 0.9606], ["Al", 0.6331, 0.5397, 0.7763], ["O", 0.8048, 0.0817, 0.7493], ["N", 0.7737, 0.1974, 0.9106], ["Al", 0.3479, 0.0106, 0.6471], ["O", 0.9367, 0.9191, 0.7357], ["Al", 0.1744, 0.5213, 0.9407], ["O", 0.1157, 0.0977, 0.8571], ["O", 0.1522, 0.9908, 0.6878], ["In", 0.653, 0.0044, 0.9364], ["O", 0.764, 0.3817, 0.8471], ["Al", 0.721, 0.7336, 0.8247], ["O", 0.4644, 0.4713, 0.7886], ["N", 0.4453, 0.9645, 0.7422], ["O", 0.3353, 0.9706, 0.9169], ["O", 0.9542, 0.6401, 0.8647], ["In", 0.3962, 0.0895, 0.7173], ["O", 0.0919, 0.182, 0.7054], ["O", 0.1688, 0.8144, 0.9622], ["N", 0.0015, 0.0065, 0.6373], ["Al", 0.312, 0.3238, 0.9462], ["In", 0.4091, 0.7448, 0.8209], ["O", 0.8815, 0.8261, 0.8428], ["O", 0.806, 0.1534, 0.6333], ["In", 0.6605, 0.2457, 0.8823], ["O", 0.626, 0.5047, 0.7402], ["O", 0.6608, 0.8076, 0.6331], ["O", 0.4809, 0.9797, 0.9636], ["O", 0.9667, 0.3983, 0.7775], ["Al", 0.1172, 0.5693, 0.7865], ["In", 0.4962, 0.5506, 0.8709], ["Al", 0.9517, 0.0073, 0.8414], ["O", 0.0331, 0.1964, 0.9068], ["O", 0.7104, 0.4443, 0.7926], ["O", 0.8558, 0.5112, 0.7385], ["O", 0.7992, 0.954, 0.9123], ["In", 0.1695, 0.177, 0.6598], ["In", 0.6067, 0.0559, 0.772], ["O", 0.993, 0.6603, 0.6806], ["O", 0.5018, 0.5249, 0.6332], ["O", 0.0058, 0.5174, 0.6337], ["O", 0.0489, 0.4316, 0.8634], ["In", 0.4989, 0.3429, 0.66], ["Al", 0.6797, 0.3926, 0.7217], ["Al", 0.9529, 0.4964, 0.8479], ["Al", 0.0091, 0.1786, 0.9458], ["Al", 0.2196, 0.4888, 0.8736], ["O", 0.6712, 0.8297, 0.9615], ["O", 0.6728, 0.6042, 0.8984], ["O", 0.5781, 0.0543, 0.8555], ["Al", 0.1007, 0.0371, 0.7198], ["O", 0.1844, 0.6867, 0.9192], ["N", 0.4763, 0.8298, 0.9192], ["N", 0.4405, 0.9365, 0.8036], ["O", 0.9274, 0.0224, 0.8049], ["O", 0.9648, 0.7589, 0.9158], ["Al", 0.6938, 0.0201, 0.8349], ["N", 0.3214, 0.4215, 0.6821], ["O", 0.5037, 0.2992, 0.7057], ["O", 0.6372, 0.8368, 0.8272], ["N", 0.1304, 0.9231, 0.8006], ["O", 0.4422, 0.0418, 0.6786], ["N", 0.4816, 0.4872, 0.9555], ["Al", 0.4326, 0.0407, 0.8348], ["Al", 0.1821, 0.3678, 0.7101], ["Al", 0.3033, 0.4409, 0.7777], ["O", 0.7448, 0.0552, 0.6895], ["O", 0.3529, 0.1925, 0.9611], ["O", 0.2838, 0.9047, 0.8536], ["Al", 0.3317, 0.8428, 0.9427], ["O", 0.038, 0.3967, 0.7119], ["In", 0.9503, 0.2003, 0.7869], ["O", 0.1898, 0.3441, 0.6319], ["In", 0.1762, 0.67, 0.6561], ["N", 0.1629, 0.339, 0.9591], ["O", 0.7516, 0.1377, 0.8055], ["In", 0.75, 0.8994, 0.719], ["O", 0.6306, 0.5552, 0.8372], ["O", 0.3146, 0.659, 0.9627], ["O", 0.4854, 0.9997, 0.63], ["O", 0.0442, 0.5997, 0.817], ["O", 0.7929, 0.8196, 0.6798], ["O", 0.7479, 0.7147, 0.7879], ["N", 0.3348, 0.1662, 0.6374], ["In", 0.052, 0.5986, 0.7199], ["In", 0.8318, 0.4916, 0.6577], ["In", 0.3475, 0.8159, 0.8858], ["N", 0.4656, 0.2228, 0.8308], ["In", 0.6424, 0.4598, 0.9366], ["O", 0.8146, 0.4684, 0.9116], ["Al", 0.8607, 0.1107, 0.8936], ["O", 0.6967, 0.3306, 0.961], ["O", 0.2602, 0.4938, 0.9111], ["O", 0.2755, 0.571, 0.7937], ["Al", 0.3332, 0.4941, 0.6468], ["In", 0.2883, 0.2475, 0.8271], ["O", 0.2922, 0.446, 0.7401], ["N", 0.2939, 0.3722, 0.8631], ["In", 0.9935, 0.8381, 0.6622], ["O", 0.9988, 0.0234, 0.9604], ["Al", 0.8466, 0.6237, 0.8933], ["Al", 0.3756, 0.1366, 0.9258], ["In", 0.4864, 0.6665, 0.9375], ["In", 0.8525, 0.8385, 0.9386], ["In", 0.8385, 0.2311, 0.7175], ["Al", 0.6778, 0.6756, 0.6528], ["O", 0.1711, 0.2826, 0.793], ["O", 0.2454, 0.6721, 0.6959], ["O", 0.5484, 0.7315, 0.7246], ["O", 0.5301, 0.2706, 0.91], ["In", 0.9552, 0.883, 0.7786], ["In", 0.8169, 0.9923, 0.653], ["In", 0.6461, 0.1501, 0.659], ["In", 0.372, 0.7541, 0.7316], ["O", 0.7567, 0.3357, 0.6927]]}, "definitions": "The barrier for holes is the channel's valence edge less the insulator's, and that for electrons is the insulator's conduction edge less the channel's. By our own rule, the glass's valence edge passes over one filled level for every 20 anions, which in oxides usually puts it 0.2 to 0.7 eV under the highest, and with nitrogen can put it further. Its conduction edge passes over up to as many empty levels that are spread over fewer than ten atoms.", "run_times": ["r²SCAN and HSE06 on the channel's crystal (4 atoms): 11 s on 16 vCPUs (Intel Xeon).", "melt, quench and vibrations of the glass with PET-MAD, 6 runs (123 atoms): 1,478 to 2,687 s each on 4 vCPUs (AMD EPYC, Intel Xeon).", "r²SCAN relaxation of the glass in the DFT code, 6 runs (123 atoms): 149 to 577 s each on 16 vCPUs (Intel Xeon).", "levels of the glass in the DFT code, once with HSE06 and twice with dielectric-dependent PBE0, 6 runs (123 atoms): 332 to 1,679 s each on 16 vCPUs (Intel Xeon).", "melt and quench of the insulator on the channel with PET-MAD, 10 runs (304 atoms): 1,316 to 3,670 s each on 16 vCPUs (AMD EPYC).", "r²SCAN relaxation of the stack in the DFT code, 10 runs (394 atoms): 278 to 1,284 s each on 16 vCPUs (Intel Xeon)."]}